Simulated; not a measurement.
{"formula": "YInSn", "space_group": "P3m1", "property": "electric field gradients and quadrupole couplings", "method": {"name": "r²SCAN", "program": "dft", "known_error": "In our tests on 74 crystals, 83 quadrupole couplings of various elements lay typically 10% from the measured ones, and within 25% four times in five, though small ones can be far off."}, "notes": ["The gradients are for atoms at rest. Vzz is the tensor's principal value of largest size. A coupling is the size of eQVzz/h, for the isotope's tabulated quadrupole moment Q (Stone, IAEA, INDC(NDS)-0833, 2021).", "Spin–orbit coupling is left out, which can move the gradients at and beside In and Sn. In our tests it moved some heavy elements' by next to nothing, and Bi's in Bi₂Se₃ by over half."], "caution": "Some of these results are doubtful; see the notes after them.", "structure": {"cell": {"a": 4.559, "c": 4.571}, "sites": [["Y", "1a", 0, 0, 0], ["In", "1b", "1/3", "2/3", 0.3665], ["Sn", "1c", "2/3", "1/3", 0.614]], "relaxed_in": "r²SCAN", "starting_structure": "a guess, made by putting other elements into a known structure and scaling its cell"}, "values": {"sites": {"Y": {"Vzz_1e21_V_per_m2": 2.5, "asymmetry": 0.0}, "In": {"Vzz_1e21_V_per_m2": 1.27, "asymmetry": 0.0, "Vzz_axis": "along c", "isotope": "115In", "quadrupole_coupling_size_MHz": 23.6, "highest_NQR_line_MHz": 3.94}, "Sn": {"Vzz_1e21_V_per_m2": 1.79, "asymmetry": 0.0}}}, "ground_state": {"method": "r²SCAN", "program": "dft", "energy_above_hull_meV_per_atom": 138, "magnetic_order": "none"}, "notes_on_the_results": {"notes": ["By Löwdin's projections, In's p orbital along the axis of Vzz holds 0.77 electrons, and the two across it 0.73 each on average. These counts move charge from anions to cations, so they compare only between sites with like neighbours, and to about 0.03 electron. In our tests an imbalance of under 0.2 electron followed the gradient poorly.", "At Y and Sn, a coarser mesh of k-points may change the gradient by up to a quarter, or by 0.04 × 10²¹ V/m² where it is small."]}, "run_times": {"this_property": ["r²SCAN single point with electric field gradients (3 atoms, 14,700 k-points): 33 s on 16 vCPUs (Intel Xeon).", "r²SCAN single point with electric field gradients (3 atoms, 4,860 k-points): 40 s on 4 vCPUs (Intel Xeon).", "r²SCAN single point (3 atoms, 15×15×15 k-mesh): 37 s on 4 vCPUs (Intel Xeon).", "Together these used 14 vCPU-minutes."]}}